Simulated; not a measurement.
{"formula": "CuAlGeTe4", "space_group": "I-4", "property": "effective masses", "method": {"name": "r²SCAN+rVV10 without spin–orbit coupling or phonons, as the bare bands' conductivity masses, averaged over each edge's carriers at 300 K", "program": "The DFT code and BoltzTraP2 26.3.1", "known_error": "In our tests against HSE06 with spin–orbit coupling, r²SCAN's mean masses were 8% off for the electrons of 12 semiconductors and 13% off for the holes of nine, which were mostly too light."}, "notes": ["A carrier's mass is the harmonic mean over directions.", "The distance to the next band is the least at one k-point, among the states within 0.1 eV of the edge.", "Spin–orbit coupling on its heavy atoms can change the masses markedly.", "Spin–orbit coupling splits a degenerate valence top, and can make the holes' density-of-states mass lighter.", "Coordinates of k are in the reciprocal axes of the conventional cell.", "The remaining notes are on the crystal's structure and ground state.", "r²SCAN+rVV10 puts Cu's and Ag's filled d levels too high, so such a compound's gap is typically 0.6 to 1.1 eV too narrow, and can close.", "With spin–orbit coupling a gap in r²SCAN+rVV10 is usually too narrow, so it needn't be nearer the real one than the gap without."], "values": {"electron_mass_mₑ": 0.43, "electron_masses_by_direction_mₑ": {"in the ab plane": 0.49, "along c": 0.33}, "electron_density_of_states_mass_mₑ": 0.41, "effective_density_of_conduction_states_at_300_K_per_cm3": 6.6e+18, "conduction_bottom_at": "zone-boundary point k = (0, 0, 1)", "distance_to_the_next_conduction_band_eV": 1.36, "hole_mass_mₑ": 0.42, "hole_masses_by_direction_mₑ": {"in the ab plane": 0.38, "along c": 0.55}, "hole_density_of_states_mass_mₑ": 1.1, "effective_density_of_valence_states_at_300_K_per_cm3": 2.9e+19, "valence_top_at": "Γ", "distance_to_the_next_valence_band_eV": 0.0}, "structure": {"cell": {"a": 5.917, "c": 11.634}, "sites": [["Cu", "2a", 0, 0, 0], ["Al", "2c", 0, 0.5, 0.25], ["Ge", "2b", 0, 0, 0.5], ["Te", "8g", 0.2287, 0.2659, 0.8679]], "relaxed_in": "r²SCAN+rVV10", "starting_structure": "a calculated one, made by putting other elements into a structure from the Materials Project or the Crystallography Open Database and relaxing it with the learned potential PET-OMat"}, "ground_state": {"method": "r²SCAN+rVV10", "program": "dft", "energy_above_hull_meV_per_atom": 0, "magnetic_order": "none"}, "notes_on_the_results": {"notes": ["Two bands meet at the valence top."]}, "run_times": {"this_property": ["r²SCAN+rVV10 single point with band energies (7 atoms, 128 k-points, bands at 39 k-points): 14 s on 4 vCPUs (AMD EPYC).", "r²SCAN+rVV10 single point with band energies, 5 runs (7 atoms, 128 k-points): from 13 s (bands at 320 k-points) to 21 s (bands at 264 k-points) on 16 vCPUs (AMD EPYC), summing to 84 s.", "BoltzTraP2, band interpolation and Boltzmann transport (7 atoms, 4 bands, 789 irreducible k-points): 25 s on 4 vCPUs (AMD EPYC).", "Together these used 25 vCPU-minutes."]}}